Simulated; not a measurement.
{"formula": "Bi2MgSnO6", "space_group": "R3", "property": "refractive index and optical absorption", "method": {"name": "r²SCAN with spin–orbit coupling, by independent particles, with the shift that would give HSE06's gap without the coupling, and without excitons, local fields or phonons", "program": "dft", "known_error": "In our tests it missed 15 measured gaps of compounds of Tl, Pb or Bi by 0.4 eV on average, mostly too low, and eight refractive indices were 4% too high."}, "notes": ["Each transition is smeared by 0.1 eV, which limits how well an onset is placed.", "The remaining notes are on the crystal's structure and ground state.", "With spin–orbit coupling a gap in r²SCAN is usually too narrow, so it needn't be nearer the real one than the gap without."], "values": {"refractive_index_at_long_wavelengths": 2.27, "electronic_permittivity": 5.17, "refractive_index_at_589_nm": 2.37, "refractive_index_at_589_nm_by_polarisation": {"across c": 2.4, "along c": 2.32}, "birefringence_at_long_wavelengths": 0.057, "birefringence_at_589_nm": 0.077, "abbe_number": 17, "onset_of_direct_absorption_at_1_per_μm_eV": 4.0, "onset_above_band_gap_eV": 0.2, "onset_of_direct_absorption_at_10_per_μm_eV": 4.05, "direct_absorption_at_589_nm_per_μm": 0, "efficiency_of_an_ideal_solar_cell_0.5_μm_thick_by_direct_absorption_percent": 0.0}, "structure": {"cell": {"a": 5.7, "c": 14.234}, "sites": [["Bi", "3a", 0, 0, 0], ["Bi", "3a", 0, 0, 0.5003], ["Mg", "3a", 0, 0, 0.2188], ["Sn", "3a", 0, 0, 0.7154], ["O", "9b", 0.1027, 0.3617, 0.2823], ["O", "9b", 0.1046, 0.7502, 0.7821]], "relaxed_in": "r²SCAN", "starting_structure": "a calculated one, made by putting other elements into a structure from the Materials Project or the Crystallography Open Database and relaxing it with the learned potential PET-OMat"}, "ground_state": {"method": "r²SCAN", "program": "dft", "energy_above_hull_meV_per_atom": 31, "magnetic_order": "none"}, "notes_on_the_results": {"notes": ["Every transition is moved up by 0.70 eV, which without the coupling would make the least direct gap 4.48 eV, as in HSE06. The coupling narrows r²SCAN's least direct gap by 0.48 eV, to 3.30 eV, which the shift makes 4.00 eV. It narrows r²SCAN's band gap by 0.45 eV, and the same change turns the 4.25 eV in HSE06 into 3.80 eV.", "Up to 11 eV, the mean ε₂, smoothed by 0.1 eV, has peaks of 5.5 at 4.4 eV, 7.1 at 6.1 eV and 6.5 at 7.5 eV.", "Without the coupling, by the same functional and shift, absorption would reach 1 per μm at 4.48 eV, which is 0.23 eV above its band gap of 4.25 eV; the index at 589 nm would be 2.30; the Abbe number would be 22.0; a film's efficiency would be 0.0%.", "The remaining notes are on the crystal's structure and ground state.", "Without spin–orbit coupling, a wide gap in r²SCAN of an oxide of Bi is typically within about 10% of the measured edge of absorption."]}, "run_times": {"this_property": ["HSE06 single point with band energies (10 atoms, 50 k-points, bands at 6 k-points): 23 s on 16 vCPUs (AMD EPYC).", "r²SCAN+SOC single point with band energies (10 atoms, 4×4×4 k-mesh, with a search for the band edges over many further k-points): 14 s on 16 vCPUs (AMD EPYC).", "r²SCAN+SOC single point with independent-particle optics (10 atoms, 98 k-points, 6,272-point k-mesh for the optics, 60 empty bands): 52 min on 16 vCPUs (AMD EPYC).", "r²SCAN single point with independent-particle optics (10 atoms, 98 k-points, 6,272-point k-mesh for the optics, 30 empty bands): 3.7 min on 16 vCPUs (AMD EPYC).", "r²SCAN single point with independent-particle optics (10 atoms, 5×5×5 k-mesh, 30 empty bands, k·p interpolation between the k-points): 3.7 min on 4 vCPUs (AMD EPYC).", "Together these used 15 vCPU-hours."]}}